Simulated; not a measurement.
{"formula": "Ti3Fe2Zn", "space_group": "P4/mmm", "property": "magnetic moments under pressure", "method": {"name": "r²SCAN, from cells of slightly less and more volume with the shape and atoms relaxed, at 0 K", "program": "dft", "known_error": "In our tests of r²SCAN on three strongly magnetic metals, the net moment's fall with pressure was within 12% of the measured one in two of them, but three times too small in YFe₂, and in 29 crystals whose d ln m/d ln V was 1 or more, another meta-GGA found no magnetic order in half, and typically differed by a factor of two in the rest."}, "notes": ["The remaining notes are on the crystal's structure and ground state.", "r²SCAN puts the magnetic metals Cr, Fe and Co too low in energy beside many of their compounds, so one that has been made can seem unstable, most of all where that element is among its competing phases.", "r²SCAN can give a metal moments that are too large, or that the real one lacks, and can choose the wrong order."], "values": {"log_moment_slope_with_log_volume": 3.23, "hydrostatic_bulk_modulus_GPa": 120}, "structure": {"cell": {"a": 3.038, "c": 9.126}, "sites": [["Ti", "1a", 0, 0, 0], ["Ti", "2g", 0, 0, 0.3169], ["Fe", "2h", 0.5, 0.5, 0.1663], ["Zn", "1d", 0.5, 0.5, 0.5]], "relaxed_in": "r²SCAN", "starting_structure": "a calculated one from the Alexandria database"}, "ground_state": {"method": "r²SCAN", "program": "dft", "energy_above_hull_meV_per_atom": 11, "magnetic_order": "ferrimagnetic"}, "notes_on_the_results": {"notes": ["With 2% less and more volume (steps of 0.02 in ln V), and the shape and atoms relaxed, in the same magnetic order, the pressure changes by +2.52 and −2.27 GPa, which is a bulk modulus of 120 GPa. Each 1% of volume changes a by 0.34% and c by 0.32%.", "The integral of the spin density's size, which is 1.06 μB per atom, changes by −6.42% when squeezed and by +6.49% when stretched, so d ln m/d ln V is 3.23. The net moment changes by −0.063 and +0.071 μB per formula unit."]}, "run_times": {"this_property": ["r²SCAN relaxation in a fixed cell, 5 runs (6 atoms, 1,014 k-points, spin-polarised): from 13 s (2 steps) to 22 s (4 steps) on 16 vCPUs (AMD EPYC), summing to 79 s."]}}